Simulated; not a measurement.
{"material": "Ce(111) on Sc₂O₃(110) (bixbyite structure)", "family": "metal films on oxides and halides", "design": {"metal": "Ce(111)", "substrate": "Sc2O3(110)"}, "method": "The DFT code. r²SCAN+rVV10 with PAW at 450 eV, with spin where the film is Fe, Co, Ni or Cr. A film of four planes (six for Ga, Sb and Bi) is strained to share a cell with the ceramic's slab, usually of up to 140 atoms. PET-MAD picks the best of 16 placings, and DFT relaxes the ceramic's upper half and the film's two nearest planes, with the rest of the film rigid. Barriers use the bulk's HSE06 band edges. Each material's crystal, surface energy and band edges were calculated once beforehand, and aren't among a design's timed runs.", "check_against_measurements": {"summary": "The work of adhesion was compared with published wetting, mostly read at second hand (Harding 1970, Ogino 1973, Li 1992, Gladkikh 2015, and others). Nearly all is of liquid drops, whose works were divided by 0.78, the median ratio of the liquids' measured tensions to the calculated surface energies. On 46 pairs, changes were 0.73 J/m² off, against 0.84 for predicting none, but changes of substrate alone were no better than predicting none, and Fe, Co and Ni on silica came out about 1 J/m² too low. So the least change is supported only for a change of metal. A single contact angle, fitted to all pairs, does better, at 0.60. Pairs that reacted in the laboratory were left out, though some are allowed here, such as Ti on MgO. The angle was not scored, and the height and the barrier are unchecked. Three pairs that were found later, on Y₂O₃ and BaTiO₃, were missed by 0.4 to 0.6 J/m², and leave those figures nearly as they are. Only 16 of the listed crystals were compared, so the rest are unchecked, as are films of Sb, Bi and compounds.", "properties": {"work of adhesion": {"bar": "missed, with an error in a change of 0.73 J/m² where at most 0.45 was allowed, and 73% of signs right where 80% were needed", "least_change_taken_as_resolved": "0.8 J/m²"}}, "failed": {"a work of adhesion's change between two substrates": "an error in a change of 0.68 J/m², against a bar of 0.45 and 0.60 for predicting no change"}}, "no_result": "A structure did not settle.", "run_times": ["search of a film's placings with PET-MAD (220 atoms): 427 s on 16 vCPUs (AMD EPYC).", "r²SCAN+rVV10 relaxation of a slab, 7 runs (220 atoms): 5,003 to 6,680 s each on 60 vCPUs (AMD EPYC, Intel Xeon).", "r²SCAN+rVV10 relaxation of a slab (160 atoms): 147 s on 16 vCPUs (AMD EPYC).", "r²SCAN+rVV10 relaxation of a slab (60 atoms): 2,816 s on 16 vCPUs (AMD EPYC)."]}